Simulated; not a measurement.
{"fragment": "Cl2", "formula": "Cl2", "face": "Rh(211)", "about": "Part of a network of reactions for the thermal atomic layer deposition of Rh on itself. The slab was cut from the crystal at rev-vdW-DF2's lattice (a = 3.811 Å), and is 8.4 Å thick, with its lowest 50% of atoms held. It has (111) terraces three atoms wide, between (100) steps. In rev-vdW-DF2's tests of this slab with Cl, CO and an adatom, a finer k-mesh than the energies' moved an energy of adsorption by up to 0.02 eV (1.3%), a wider cell (where the site was the same) by 0.006 eV (0.4%), and more held layers by 0.03 eV (1.7%), where the percentages are of those energies' mean size. The clean slab has no moment in rev-vdW-DF2, but r²SCAN+rVV10 has a magnetic state that is 2 meV an atom lower, which isn't used.", "method": "Plane-wave PAW DFT. rev-vdW-DF2 made the structures and vibrations, from starts that learned potentials proposed, and r²SCAN+rVV10, optB88-vdW and RPBE are single points on those structures. optB88-vdW is close kin to rev-vdW-DF2, so their agreement shows little, and RPBE has no dispersion, so it binds large fragments too weakly. A star marks what is adsorbed. Each fragment is alone in its cell on a clean face, where a film that grows is crowded and rough. Energies are electronic, with no zero-point energy unless they say so. The slab is Rh72, with its lowest 36 atoms held, in a cell of 1.07 nm² by 22.5 Å, with a dipole correction. Its k-mesh is 2×2 shifted for structures and 3×3 for energies, which are extrapolated from a Gaussian smearing of 0.2 eV. Each energy had a search for lower electronic states. rev-vdW-DF2's also tested for a magnet, and the other methods have spin only where it found one. Free molecules and solids were relaxed in rev-vdW-DF2 too, in cells and meshes of their own, and each method has one cutoff for them and the slab. Atoms count as bonded within 1.22 times the sum of their covalent radii plus 0.1 Å, and hollows of different stacking aren't told apart. Wavenumbers are with the slab held still, so by the reduced mass the stretch of a bond to one of its atoms is too low, by up to about half where that atom is much the lighter.", "search": "The learned potential PET-MAD relaxed 40 starts, which were made by docking it at random sites. Another learned potential relaxed 48 more starts. DFT relaxed 2 of the proposed structures.", "known_errors": ["Against 9 binding energies of H, O and small molecules on Ru, Rh and Ir, derived from measurements, the mean absolute error was 0.33 eV (29% of the mean size) in rev-vdW-DF2, 0.49 (43%) in r²SCAN+rVV10, 0.33 (29%) in optB88-vdW and 0.29 (25%) in RPBE. In rev-vdW-DF2, all of them were too strong. RPBE's error is mostly that of NH₃ and two alkanes, which it binds too weakly or not at all. In rev-vdW-DF2, 7 differences between them of over 0.2 eV (0.61 on average) were 25% off, and 100% had the right sign. So rev-vdW-DF2 missed our pass mark (0.2 eV and 25%, with differences under 50% off and 85% right in sign). Trends between faces are barely tested. No measured case had a halogen, a precursor or a large ligand, or was on Mo or a compound.", "A random 75 early fragments were searched again, about three times as hard and from another seed. In rev-vdW-DF2 that found a state over 0.1 eV lower (3% of a mean formation energy) in 6 of them, by at most 0.8 eV. The larger ones among them had had about 50 to 65 starts on PET-MAD, where later ones have 112."], "first_starts_that_became_something_else_on_PET-MAD": {"2 Cl*": 40}, "outcome": "No minimum was found in which it stays whole. In rev-vdW-DF2 the lowest of its starts relaxed to 2 Cl*.", "run_times": ["a search for a fragment's poses with the learned potential PET-MAD (74 atoms): 155 s on 16 vCPUs (AMD EPYC).", "relaxations with a learned potential, and not DFT (74 atoms): 9 s on one shared H100.", "rev-vdW-DF2 relaxation of a slab, 3 runs (72 to 74 atoms): 34 to 179 s each on 16 vCPUs (AMD EPYC, Intel Xeon).", "rev-vdW-DF2 single point on a slab, with a search for lower electronic states, 2 runs (72 atoms): 15 to 287 s each on 16 vCPUs (AMD EPYC).", "r²SCAN+rVV10 single point on a slab, with a search for lower electronic states (72 atoms): 139 s on 16 vCPUs (AMD EPYC).", "optB88-vdW single point on a slab, with a search for lower electronic states (72 atoms): 33 s on 16 vCPUs (AMD EPYC).", "RPBE single point on a slab, with a search for lower electronic states (72 atoms): 38 s on 16 vCPUs (AMD EPYC)."]}